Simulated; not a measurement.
{"title": "HF breaking the last Si–Ge back bond of (*Ge)SiH₂F, with H₂O as the proton's relay, on Ge(111), with one H on each top Ge atom", "sort": "cleavage of the last back bond", "process": "chemical etching, by neutral molecules or atoms in a vacuum, with no ions, light or solvent", "equation": "(*Ge)SiH₂F + HF(g) + H₂O(g) → *GeH + H₂O(g) + SiH₂F₂(g)", "notation": "A star marks an atom that is bound to the rest of the solid, a dot a dangling bond, and (g) one molecule or atom in the gas.", "surface": "Ge(111), with one H on each top Ge atom. In place of one H, a further Si atom with H, H and F was bound to the surface.", "molecules": ["HF, hydrogen fluoride", "H₂O, water"], "series": [{"series": "A molecule breaks one of a surface atom's bonds (the etchant: HF; the surface: Ge(111), with one H on each top Ge atom; the site: 1; the bond: to *Ge (a back bond); the atom's end groups: H₂F; the atom's bonds to the solid: 1; the added atom: Si)", "what_changes": "the proton's relay", "here": "H₂O"}, {"series": "A molecule breaks one of a surface atom's bonds (the etchant: HF; the proton's relay: H₂O; the surface: Ge(111), with one H on each top Ge atom; the site: 1; the bond: to *Ge (a back bond); the atom's bonds to the solid: 1; the added atom: Si)", "what_changes": "the atom's end groups", "here": "H₂F"}], "method": {"slab": "The slab was cut from the bulk crystal, with 3 bilayers and an H-capped back. The lowest bilayer and its H are held. For this record DFT relaxed all but the 27 held atoms of the slab's 75 (Ge₅₄SiH₁₉F), in a periodic cell of 12.00 by 12.00 Å at 120° (1.25 nm²) that is 27.5 Å high. The cell's sides and the held atoms' places were set beforehand, with our DFT code, another plane-wave PAW code.", "dft": "Plane-wave PAW DFT in VASP 6.6.1, with a cutoff of 500 eV, a 2×2 mesh of k-points shifted from Γ by 0.5 and 0.5 of a step, Gaussian smearing of 0.01 eV and a dipole correction. Each gas is one molecule in a box, at the same cutoff. The PAW datasets are VASP's F_GW_new, Ge_GW, Ge_d, H_GW, O_GW_new and Si, whose projectors are applied in real space on slabs. Of an element's two, the one with the d shell as valence is for its atoms in the bonds that the search named, those that leave, those bound to N, O or F before the step, and a gas's. Structures were converged on r²SCAN+rVV10's own forces, to 0.045 eV/Å unless a doubt says otherwise, by our optimiser, in which a learned potential only chooses the next point. Each energy is then a single point from a fresh start, with its total moment held at a whole number. Where a closed shell on a slab had orbitals that polarise easily, or a narrow gap, a start with opposed moments was tried too, and a triplet if that won, if the gap was narrow or, in r²SCAN+rVV10, if one atom had filled and empty levels close together. A molecule with a small gap was tried at other total moments. Other methods began from r²SCAN+rVV10's moments, and on a slab kept an open shell's total. The lowest state is given, and that search can miss a lower one. The values in HSE06-D3(BJ), rev-vdW-DF2 and RPBE are such single points on r²SCAN+rVV10's structures, and not those methods' own minima or saddles. RPBE has no dispersion term, so can put a state that dispersion binds, as it does a large adsorbed molecule, far too high. Short launches in RPBE start each run, seed its spins, and print the charges of r²SCAN+rVV10's orbitals, which they then hold still. Their energies and forces, of which VASP can warn, aren't used. HSE06's exact exchange is on VASP's coarser grid (PRECFOCK = Fast), which by an estimate puts about 1% of such cases off by 0.02 to 0.05 eV, or over 10% of a small value.", "search": "Paths were searched with the potential PET-MAD (PET-MAD-S 1.6, learned from r²SCAN without spin), with D3(BJ) added. From 1 choice of reacting atoms it relaxed 179 poses with the bonds half made, tried to climb from 29 of them to saddles, and drove the bonds from 16 other starts, and found 16 paths, repeats included. 5 of the lowest paths were then tried in DFT. The record gives one that runs downhill from the gas if there is one, and otherwise the lowest, preferring those without side reactions. Each saddle has a negative curvature in DFT, and was followed down on both sides. A lower path, or another reaction altogether, may exist. Any barrier between the gas and the path's start wasn't searched for in DFT. Beside those counts, a second search from 40 new starts, with another learned potential, offered DFT two further paths. The lowest product was also sought by a second search, from new starts.", "clusters": "A value “on a cluster” is the slab's in HSE06-D3(BJ), plus the named method's less HSE06-D3(BJ)'s on H14F2Ge4OSi, which is cut from each structure around the reacting atoms, with H on its 9 cut bonds. A gas is its own cluster. Those runs are PySCF's, all-electron and scalar-relativistic (X2C), with density fitting and no counterpoise correction. The functionals are in x2c-TZVPPall with added diffuse functions, and the VV10 and rVV10 terms are evaluated on densities that were converged without them. CCSD(T) is on restricted Hartree–Fock orbitals in x2c-TZVPPall, with a frozen core, and without the empty natural orbitals that MP2 and HSE06 hardly fill. MP2 adds those orbitals and the step to x2c-QZVPPall with diffuse functions, without extrapolating. Whatever the cluster leaves out, such as most of a molecule's binding by dispersion, stays the hybrid's. As a test of the cut, the change from r²SCAN+rVV10 to HSE06-D3(BJ) in the barrier differs by 0.01 eV between cluster and slab, or 1% of that value. In six steps of deposition, ωB97M-V's values on a cluster lay a mean 0.07 eV (6%) from its values on the whole slab in our DFT code, mostly binding more, and 0.19 eV (25%) for one adsorption.", "zero_point_terms": "They are harmonic, from the vibrations of 13 atoms at and around the reacting bonds, with all the others held. DFT's are from central differences of 0.03 Å, which soften the turning of an X–H, so that a free H₂'s or HF's reads up to about 200i cm⁻¹. "}, "known_errors": ["Where 17 saddles from the same search were set against experiments, mostly for small molecules on silicon and metals, r²SCAN+rVV10's energy from the gas was off by 0.38 eV on average (70% of their mean size), and too low in 16. Against seven measured activation energies of eliminations from silanes, halodisilanes and germanes in the gas, r²SCAN+rVV10 with zero-point terms was off by 0.18 eV on average (8%), and missed our mark on the changes between like reactions (0.28 eV off, or about 100% of their mean size). On those molecules ωB97M-V (7%) and CCSD(T) (5%) met our marks. The highest step of one atom's removal didn't predict the measured activation energies of eight whole etches of Si and SiO₂, and missed our mark. Three of those, all by halogens or their atoms, had a stage for which no path to a stable product was found, and the other five were off by 0.8 eV on average (about 80%). These checks, and any counts of repeated searches, are from calculations in our DFT code, another code. The quickest 26 of 28 steps that were searched afresh in both codes had the same sort of outcome, though in one a search found only a part of the path. Their r²SCAN+rVV10 barriers and other energies differed by a mean 0.018 eV (under 2%), and by at most 0.05 eV but for two reaction energies (0.13 and 0.28 eV), whose searches probably found different products. The other 2 weren't compared.", "In a random 44 steps with a whole barrier, a harder search from another seed moved that by a mean 0.04 eV (3%), and lowered no highest saddle by over 0.05 eV, but in two it found only a barrier 0.3 or 0.5 eV (5 or 48%) higher. Of eight with a partial or stray path, it lowered one by 1.05 eV (75% of those barriers' mean). Of 11 with no barrier, it gave a saddle in one. ", "Energies are electronic ones, extrapolated to no smearing, with no zero-point, thermal or entropy terms and no spin–orbit coupling. They hold for this slab and coverage, and the slab's size wasn't varied for this case."], "reacting_bonds": {"mechanism_searched": "The reacting Si atom gains F, and the Ge atom from which it parts gains H. The proton goes by way of H₂O, which takes it and gives up one of its own.", "site_and_mechanism": "by a relay", "bonds_to_form": ["Si72–F76", "O78–H77", "Ge46–H79"], "bonds_to_break": ["F76–H77", "O78–H79", "Si72–Ge46"]}, "outcome": "Two saddles were found on the path.", "values": [{"quantity": "barrier", "definition": "The energy of saddle 1 less that of the adsorbed complex. It's the path's largest rise from a minimum to a later saddle. The path itself starts 0.14 eV above the latter, and no barrier between those two was calculated.", "eV": {"r²SCAN+rVV10": 0.7, "CCSD(T) on a cluster": 0.89, "HSE06-D3(BJ)": 0.78, "rev-vdW-DF2": 0.63, "RPBE": 0.84, "ωB97M-V on a cluster": 0.82}, "agreement": "The slab's 3 methods with dispersion span 0.15 eV, or 21% of r²SCAN+rVV10's value.", "zero_point_term_to_add_eV": {"r²SCAN+rVV10": 0.01}}, {"quantity": "saddle's energy from the gas", "definition": "The energy of saddle 1 less that of the reactants apart. It's negative where the saddle lies below the gas's level.", "eV": {"r²SCAN+rVV10": -0.12, "CCSD(T) on a cluster": 0.25, "HSE06-D3(BJ)": 0.07, "rev-vdW-DF2": -0.08, "RPBE": 0.64, "ωB97M-V on a cluster": 0.11}, "agreement": "The slab's 3 methods with dispersion disagree on the sign, and span 0.19 eV, or 158% of r²SCAN+rVV10's value. RPBE, without dispersion, has the opposite sign to r²SCAN+rVV10. CCSD(T) on a cluster has the opposite sign to r²SCAN+rVV10. ωB97M-V on a cluster has the opposite sign to r²SCAN+rVV10.", "zero_point_term_to_add_eV": {"r²SCAN+rVV10": 0.18}}, {"quantity": "reverse barrier", "definition": "The energy of saddle 1 less that of the path's end. It's the largest such rise on the way back from the path's end.", "eV": {"r²SCAN+rVV10": 1.47, "CCSD(T) on a cluster": 1.83, "HSE06-D3(BJ)": 1.48, "rev-vdW-DF2": 1.33, "RPBE": 1.67, "ωB97M-V on a cluster": 1.71}, "agreement": "The slab's 3 methods with dispersion span 0.15 eV, or 10% of r²SCAN+rVV10's value.", "zero_point_term_to_add_eV": {"r²SCAN+rVV10": 0.09}}, {"quantity": "adsorption energy", "definition": "The energy of the adsorbed complex less that of the reactants apart. It's negative where the gas binds, before it reacts. Only places near the reacting sites were searched.", "eV": {"r²SCAN+rVV10": -0.81, "CCSD(T) on a cluster": -0.64, "HSE06-D3(BJ)": -0.71, "rev-vdW-DF2": -0.71, "RPBE": -0.2, "ωB97M-V on a cluster": -0.71}, "agreement": "The slab's 3 methods with dispersion agree on the sign, and span 0.10 eV, or 12% of r²SCAN+rVV10's value. RPBE, without dispersion, has the same sign as r²SCAN+rVV10.", "zero_point_term_to_add_eV": {"r²SCAN+rVV10": 0.17}}, {"quantity": "reaction energy", "definition": "The energy of the products apart less that of the reactants apart. It's negative where the step releases energy. The surface after was relaxed from this path's end, and may not be in its lowest form.", "eV": {"r²SCAN+rVV10": -1.17, "CCSD(T) on a cluster": -1.15, "HSE06-D3(BJ)": -0.92, "rev-vdW-DF2": -1.03, "RPBE": -1.22, "ωB97M-V on a cluster": -1.14}, "agreement": "The slab's 3 methods with dispersion agree on the sign, and span 0.25 eV, or 21% of r²SCAN+rVV10's value. RPBE, without dispersion, has the same sign as r²SCAN+rVV10.", "zero_point_term_to_add_eV": {"r²SCAN+rVV10": 0.02}}, {"quantity": "reaction energy before anything leaves", "definition": "The energy of the path's end less that of the reactants apart.", "eV": {"r²SCAN+rVV10": -1.58, "CCSD(T) on a cluster": -1.58, "HSE06-D3(BJ)": -1.41, "rev-vdW-DF2": -1.41, "RPBE": -1.03, "ωB97M-V on a cluster": -1.61}, "agreement": "The slab's 3 methods with dispersion agree on the sign, and span 0.17 eV, or 11% of r²SCAN+rVV10's value. RPBE, without dispersion, has the same sign as r²SCAN+rVV10.", "zero_point_term_to_add_eV": {"r²SCAN+rVV10": 0.09}}, {"quantity": "desorption energy of what leaves", "definition": "The energy of the products apart less that of the path's end. It includes the surface's relaxation afterwards, and no barrier to it was searched for.", "eV": {"r²SCAN+rVV10": 0.41, "CCSD(T) on a cluster": 0.43, "HSE06-D3(BJ)": 0.49, "rev-vdW-DF2": 0.38, "RPBE": -0.19, "ωB97M-V on a cluster": 0.47}, "agreement": "The slab's 3 methods with dispersion agree on the sign, and span 0.11 eV, or 27% of r²SCAN+rVV10's value. RPBE, without dispersion, has the opposite sign to r²SCAN+rVV10.", "zero_point_term_to_add_eV": {"r²SCAN+rVV10": -0.06}}], "rate_constants": {"about": "log₁₀ of rates in s⁻¹ over one saddle at one site, by harmonic transition-state theory. Each takes its method's energies, and r²SCAN+rVV10's quantum vibrations of the atoms that the zero-point terms cover, with those under 50 cm⁻¹ raised to that. The spread is that of the methods with dispersion. It isn't the whole error, since tunnelling, other paths, anharmonic motion and the other atoms' entropy are left out. None is given where a barrier is too low for the theory, or from a molecule that the method binds by under 3kT. They haven't been checked against measurements, and aren't rates of growth or etching.", "tables": [{"of": "From the adsorbed complex over saddle 1. The molecule can desorb instead, so this doesn't rank gases by how readily they react.", "rates": [{"celsius": 25, "log10_per_second": {"r²SCAN+rVV10": -1.1, "CCSD(T) on a cluster": -4.4, "HSE06-D3(BJ)": -2.6, "rev-vdW-DF2": 0.0, "RPBE": null, "ωB97M-V on a cluster": -3.2}, "spread_in_decades": 4.4}, {"celsius": 250, "log10_per_second": {"r²SCAN+rVV10": 3.6, "CCSD(T) on a cluster": 1.7, "HSE06-D3(BJ)": 2.7, "rev-vdW-DF2": 4.2, "RPBE": null, "ωB97M-V on a cluster": 2.4}, "spread_in_decades": 2.5}, {"celsius": 600, "log10_per_second": {"r²SCAN+rVV10": 6.0, "CCSD(T) on a cluster": 4.9, "HSE06-D3(BJ)": 5.5, "rev-vdW-DF2": 6.4, "RPBE": null, "ωB97M-V on a cluster": 5.3}, "spread_in_decades": 1.5}]}, {"of": "Backwards from the path's end over saddle 1. The molecule can desorb instead, so this doesn't rank gases by how readily they react.", "rates": [{"celsius": 25, "log10_per_second": {"r²SCAN+rVV10": -16.5, "CCSD(T) on a cluster": -22.6, "HSE06-D3(BJ)": -16.8, "rev-vdW-DF2": -14.3, "RPBE": null, "ωB97M-V on a cluster": -20.7}, "spread_in_decades": 8.3}, {"celsius": 250, "log10_per_second": {"r²SCAN+rVV10": -5.8, "CCSD(T) on a cluster": -9.3, "HSE06-D3(BJ)": -6.0, "rev-vdW-DF2": -4.5, "RPBE": null, "ωB97M-V on a cluster": -8.2}, "spread_in_decades": 4.8}, {"celsius": 600, "log10_per_second": {"r²SCAN+rVV10": -0.2, "CCSD(T) on a cluster": -2.3, "HSE06-D3(BJ)": -0.3, "rev-vdW-DF2": 0.5, "RPBE": null, "ωB97M-V on a cluster": -1.6}, "spread_in_decades": 2.8}]}]}, "notes": ["A separate search over sites and conformers found no product of this equation alone that lies more than 0.05 eV below this path's."], "states": {"about": "All of these are r²SCAN+rVV10's, unless a key names another method. An atom's number is its place in the cell, and a bonded neighbour is any atom within about 1.3 times the sum of the covalent radii, which at a saddle can be a mere contact. Energies count from the surface before the step, with any arriving gas far away. An imaginary wavenumber is from DFT's curvature along a direction that the optimiser's model gave, so its size is roughly a lower limit. Stiff vibrations are the harmonic ones above 1300 cm⁻¹, of the atoms around the reacting bonds alone. A slab's gap and edges are those of the whole thin slab at its k-points, surface states and underside included, so they aren't the material's own. Those points omit Γ, so they can overstate even the slab's gap, and serve only to compare states. Where a molecule has no bound empty level, its LUMO is a state of its box. The dipole is the whole cell's, and is positive where its positive end is on top. Bader's charges are left out where their basins were doubtful, and on a slab with covalent bonds between like atoms, where their signs can mislead. Hirshfeld's are on another scale, and are usually several times smaller. ", "in_order": [{"state": "the surface before the step", "is": "a minimum", "lengths_Å": {"Si72–Ge46": 2.37}, "stiff_vibrations_per_cm": [2204, 2217], "bonded_neighbours_Å": {"Ge46": "Si72 2.37, Ge39 2.44, Ge40 2.44, Ge37 2.45", "Si72": "H73 1.48, H74 1.48, F75 1.61, Ge46 2.37"}, "hirshfeld_charges_e": {"Ge46": -0.01, "Si72": 0.33}, "gap_eV": {"r²SCAN+rVV10": 1.48, "HSE06-D3(BJ)": 1.82}, "band_edges_from_the_vacuum_eV": {"r²SCAN+rVV10": {"highest_filled": -4.78, "lowest_empty": -3.3}, "HSE06-D3(BJ)": {"highest_filled": -4.96, "lowest_empty": -3.14}}, "dipole_e_Å": -0.07}, {"state": "the first arriving gas", "is": "a molecule of HF", "lengths_Å": {"F76–H77": 0.92}, "stiff_vibrations_per_cm": [4055], "bonded_neighbours_Å": {"F76": "H77 0.92", "H77": "F76 0.92"}, "hirshfeld_charges_e": {"F76": -0.22, "H77": 0.22}, "homo_lumo_gap_eV": {"r²SCAN+rVV10": 9.72, "HSE06-D3(BJ)": 10.73}}, {"state": "the second arriving gas", "is": "a molecule of H₂O", "lengths_Å": {"O78–H79": 0.96}, "stiff_vibrations_per_cm": [1629, 3778, 3882], "bonded_neighbours_Å": {"O78": "H79 0.96, H80 0.96", "H79": "O78 0.96"}, "hirshfeld_charges_e": {"O78": -0.31, "H79": 0.15}, "homo_lumo_gap_eV": {"r²SCAN+rVV10": 7.19, "HSE06-D3(BJ)": 7.95}}, {"state": "the adsorbed complex", "is": "a minimum off the path, the lowest that was found with the gas whole, which may lie at another site", "energy_eV": -0.81, "lengths_Å": {"O78–H77": 1.57, "F76–H77": 0.97, "O78–H79": 0.97, "H79–F75": 1.95, "F76–Si72": 2.97}, "stiff_vibrations_per_cm": [1618, 2204, 2251, 3119, 3702, 3814], "bonded_neighbours_Å": {"Si72": "H74 1.48, H73 1.48, F75 1.62, Ge46 2.37", "F75": "Si72 1.62", "F76": "H77 0.97", "H77": "F76 0.97", "O78": "H80 0.96, H79 0.97", "H79": "O78 0.97"}, "hirshfeld_charges_e": {"Si72": 0.32, "F75": -0.17, "F76": -0.21, "H77": 0.12, "O78": -0.22, "H79": 0.15}, "gap_eV": {"r²SCAN+rVV10": 1.48, "HSE06-D3(BJ)": 1.81}, "dipole_e_Å": -0.04}, {"state": "the path's start", "is": "a minimum", "energy_eV": -0.67, "lengths_Å": {"Si72–F76": 2.76, "O78–H77": 1.58, "Ge46–H79": 5.27, "F76–H77": 0.96, "O78–H79": 0.96, "Si72–Ge46": 2.39}}, {"state": "saddle 1", "is": "a saddle", "energy_eV": -0.12, "lengths_Å": {"Si72–F76": 1.76, "O78–H77": 1.07, "Ge46–H79": 3.92, "F76–H77": 1.33, "O78–H79": 1.0, "Si72–Ge46": 2.54}, "angles_deg": {"H77–F76–Si72": 130, "Ge46–Si72–F76": 88, "F76–H77–O78": 172, "H79–O78–H77": 106, "O78–H79–Ge46": 82, "Si72–Ge46–H79": 79}, "stiff_vibrations_per_cm": [1619, 1670, 2031, 2146, 2221, 2995, 3112], "bonded_neighbours_Å": {"Ge46": "Ge39 2.46, Ge40 2.46, Ge37 2.46, Si72 2.54", "Si72": "H74 1.48, H73 1.51, F75 1.62, F76 1.76, Ge46 2.54", "F76": "Si72 1.76", "H77": "O78 1.07", "O78": "H80 1.00, H79 1.00, H77 1.07", "H79": "O78 1.00"}, "hirshfeld_charges_e": {"Ge46": -0.03, "Si72": 0.33, "F76": -0.15, "H77": 0.14, "O78": -0.09, "H79": 0.14}, "gap_eV": {"r²SCAN+rVV10": 1.47, "HSE06-D3(BJ)": 1.8}, "dipole_e_Å": -0.18}, {"state": "intermediate 1", "is": "a minimum", "energy_eV": -0.36, "lengths_Å": {"Si72–F76": 1.64, "O78–H77": 1.0, "Ge46–H79": 3.62, "F76–H77": 1.58, "O78–H79": 1.02, "Si72–Ge46": 3.21}}, {"state": "saddle 2", "is": "a saddle", "energy_eV": -0.26, "lengths_Å": {"Si72–F76": 1.64, "O78–H77": 1.0, "Ge46–H79": 2.77, "F76–H77": 1.57, "O78–H79": 0.99, "Si72–Ge46": 3.43}, "angles_deg": {"H77–F76–Si72": 131, "Ge46–Si72–F76": 84, "F76–H77–O78": 171, "H79–O78–H77": 105, "O78–H79–Ge46": 122, "Si72–Ge46–H79": 80}, "imaginary_wavenumber_per_cm": 278, "stiff_vibrations_per_cm": [1617, 1641, 2303, 2344, 2412, 3135, 3317], "bonded_neighbours_Å": {"Ge46": "Ge39 2.48, Ge40 2.49, Ge37 2.49", "Si72": "H74 1.46, H73 1.47, F75 1.59, F76 1.64", "F76": "Si72 1.64", "H77": "O78 1.00", "O78": "H79 0.99, H77 1.00, H80 1.04", "H79": "O78 0.99"}, "hirshfeld_charges_e": {"Ge46": -0.11, "Si72": 0.47, "F76": -0.14, "H77": 0.16, "O78": -0.07, "H79": 0.16}, "gap_eV": {"r²SCAN+rVV10": 1.43, "HSE06-D3(BJ)": 1.76}, "dipole_e_Å": 0.28}, {"state": "the path's end", "is": "a minimum", "energy_eV": -1.58, "lengths_Å": {"Si72–F76": 1.6, "O78–H77": 0.96, "Ge46–H79": 1.54, "F76–H77": 2.02, "O78–H79": 2.69, "Si72–Ge46": 3.97}, "stiff_vibrations_per_cm": [1630, 2057, 2284, 2305, 3739, 3848], "bonded_neighbours_Å": {"Ge46": "H79 1.54, Ge40 2.43, Ge39 2.43, Ge37 2.44", "Si72": "H73 1.47, H74 1.47, F75 1.59, F76 1.60", "F76": "Si72 1.60", "H77": "O78 0.96", "O78": "H80 0.96, H77 0.96", "H79": "Ge46 1.54"}, "hirshfeld_charges_e": {"Ge46": 0.06, "Si72": 0.49, "F76": -0.17, "H77": 0.12, "O78": -0.28, "H79": -0.06}, "gap_eV": {"r²SCAN+rVV10": 1.48, "HSE06-D3(BJ)": 1.82}, "dipole_e_Å": 0.02}, {"state": "the surface after the step", "is": "a minimum", "lengths_Å": {"Ge46–H79": 1.54}, "stiff_vibrations_per_cm": [2037], "bonded_neighbours_Å": {"Ge46": "H79 1.54, Ge39 2.44, Ge40 2.44, Ge37 2.44", "H79": "Ge46 1.54"}, "hirshfeld_charges_e": {"Ge46": 0.05, "H79": -0.06}, "gap_eV": {"r²SCAN+rVV10": 1.49, "HSE06-D3(BJ)": 1.82}, "band_edges_from_the_vacuum_eV": {"r²SCAN+rVV10": {"highest_filled": -4.69, "lowest_empty": -3.2}, "HSE06-D3(BJ)": {"highest_filled": -4.88, "lowest_empty": -3.06}}, "dipole_e_Å": 0.0}, {"state": "the first leaving gas", "is": "a molecule of H₂O", "lengths_Å": {"O78–H77": 0.96}, "stiff_vibrations_per_cm": [1636, 3782, 3887], "bonded_neighbours_Å": {"H77": "O78 0.96", "O78": "H80 0.96, H77 0.96"}, "hirshfeld_charges_e": {"H77": 0.15, "O78": -0.31}, "homo_lumo_gap_eV": {"r²SCAN+rVV10": 7.19, "HSE06-D3(BJ)": 7.96}}, {"state": "the second leaving gas", "is": "a molecule of SiH₂F₂", "lengths_Å": {"Si72–F76": 1.58}, "stiff_vibrations_per_cm": [2278, 2290], "bonded_neighbours_Å": {"Si72": "H74 1.47, H73 1.47, F75 1.58, F76 1.58", "F76": "Si72 1.58"}, "hirshfeld_charges_e": {"Si72": 0.53, "F76": -0.19}, "homo_lumo_gap_eV": {"r²SCAN+rVV10": 8.46, "HSE06-D3(BJ)": 9.06}}]}, "structures": {"about": "Positions in Å of the reacting groups and the atoms that hold them, with the vacuum along +z. The minima and saddles are r²SCAN+rVV10's. The slab is periodic in its plane, so two bonded atoms may be printed a cell apart.", "the path's start": "Ge37 2.01 8.07 14.03; Ge39 4.00 4.62 14.10; Ge40 6.00 8.05 14.13; Ge46 3.98 6.92 14.94; Si72 3.51 6.96 17.28; H73 2.09 7.40 17.39; H74 4.33 7.91 18.06; F75 3.55 5.49 17.90; F76 6.15 6.18 17.41; H77 6.50 7.02 17.71; O78 7.00 8.46 18.14; H79 7.95 8.57 17.99; H80 6.58 9.14 17.59", "saddle 1": "Ge37 2.05 8.04 14.10; Ge39 3.99 4.68 14.09; Ge40 5.94 8.04 14.06; Ge46 4.01 6.92 15.10; Si72 3.22 6.63 17.49; H73 2.16 5.92 16.70; H74 2.76 8.00 17.81; F75 3.01 5.67 18.78; F76 4.90 6.75 17.99; H77 5.79 7.71 17.77; O78 6.61 8.37 17.63; H79 7.27 7.87 17.06; H80 6.32 9.17 17.09", "saddle 2": "Ge37 2.11 8.02 14.12; Ge39 4.00 4.72 14.11; Ge40 5.89 8.00 14.03; Ge46 4.02 6.91 15.26; Si72 2.37 7.28 18.25; H73 2.46 5.86 17.89; H74 1.89 8.26 17.28; F75 1.49 7.40 19.57; F76 3.83 7.79 18.79; H77 5.12 8.24 18.00; O78 6.01 8.41 17.58; H79 6.11 7.69 16.90; H80 5.97 9.28 17.02", "the path's end": "Ge37 1.99 8.08 14.09; Ge39 3.99 4.60 14.05; Ge40 6.00 8.08 14.10; Ge46 4.00 6.91 14.84; Si72 2.13 6.96 18.33; H73 2.04 5.70 17.58; H74 2.04 8.20 17.55; F75 1.01 6.97 19.45; F76 3.53 6.96 19.11; H77 5.29 7.67 18.42; O78 5.94 8.07 17.83; H79 4.02 6.87 16.38; H80 6.65 8.38 18.41"}, "run_times": ["relaxations with the learned potential PET-MAD and D3(BJ) (75 atoms): 46 s on 8 vCPUs (Intel Xeon).", "search for the step's paths with the learned potential PET-MAD and D3(BJ) (80 atoms): 4,724 s on 16 vCPUs (AMD EPYC).", "starts for a second search with the learned potential PET-MAD and D3(BJ) (80 atoms): 315 s on 8 vCPUs (AMD EPYC).", "searches for saddles and their ends with a learned potential, and not DFT (80 atoms): 163 s on one shared H100.", "single points on a second search's paths with the learned potential PET-MAD and D3(BJ) (80 atoms): 105 s on 4 vCPUs (Intel Xeon).", "search for the lowest product with the learned potential PET-MAD and D3(BJ), 2 runs (77 to 80 atoms): 111 to 130 s each on 16 vCPUs (AMD EPYC).", "first guesses at the step's saddles with the learned potential PET-MAD and D3(BJ) (77 atoms): 341 s on 16 vCPUs (AMD EPYC).", "relaxations with a learned potential, and not DFT (72 atoms): 11 s on one shared H100.", "checks of the proposed structures with the learned potential PET-MAD and D3(BJ) (77 atoms): 37 s on 8 vCPUs (AMD EPYC).", "single points of a molecule or a capped cluster in HSE06-D3(BJ), ωB97M-V, r²SCAN+rVV10, in a triple-zeta basis, in PySCF, 6 runs (2 to 17 atoms): 8 to 155 s each on 8 vCPUs (AMD EPYC).", "CCSD(T) of a molecule or a capped cluster in a triple-zeta basis, with MP2 in a quadruple-zeta one, in PySCF, 2 runs (14 to 17 atoms): 247 to 1,502 s each on 16 vCPUs (AMD EPYC).", "CCSD(T) of a molecule or a capped cluster in a triple-zeta basis, with MP2 in a quadruple-zeta one, in PySCF, 4 runs (2 to 5 atoms): 6 to 17 s each on 8 vCPUs (AMD EPYC).", "single points of a molecule or a capped cluster in HSE06-D3(BJ), ωB97M-V, r²SCAN+rVV10, in a triple-zeta basis, in PySCF, 4 runs (22 atoms): 122 to 175 s each on 16 vCPUs (AMD EPYC, Intel Xeon).", "CCSD(T) of a molecule or a capped cluster in a triple-zeta basis, with MP2 in a quadruple-zeta one, in PySCF, in which at least one calculation stopped for want of memory, 4 runs (22 atoms): 57 to 101 s each on 16 vCPUs (AMD EPYC, Intel Xeon).", "CCSD(T) of a molecule or a capped cluster in a triple-zeta basis, with MP2 in a quadruple-zeta one, in PySCF, 4 runs (22 atoms): 2,122 to 3,042 s each on 32 vCPUs (AMD EPYC, Intel Xeon)."]}